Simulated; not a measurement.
{"formula": "CaZnGe2O6", "space_group": "C2/c", "property": "point defect", "of": {"defect": "Al on Ge's site"}, "method": {"name": "r²SCAN supercell at one k-point, searched from several starting structures in PBEsol, relaxed in VASP, given its energies by single points in our DFT code, corrected for its size, and set against HSE06's band edges", "program": "VASP 6.6.1 for the supercells' structures, with our DFT code for their energies, our DFT code for the band edges and the permittivity, and pydefect 0.10.1 for the correction", "known_error": "Twenty-four acceptors' levels were 0.26 eV from measured ones on average, and mostly too deep, and localised holes were up to 0.8 eV too deep; formation energies were 0.5 eV off for Schottky and Frenkel pairs, nearly all in halides, and a like calculation of neutral oxygen vacancies was 0.8 eV off. All those tests but the oxygen vacancies' had VASP's energies for the supercells, and not our DFT code's. The cells weren't relaxed again in our DFT code, which would usually change the energies only slightly. A capture's relaxation and emission peak are more sensitive to that."}, "notes": ["Charges from +3 to −1 were calculated, in a supercell of 80 atoms whose images lie 10.2 Å apart. There, at one mean-value k-point, away from Γ, VASP relaxed 18 defect structures with PBEsol, and then, with r²SCAN, the best at each charge that the defect held. A relaxation stops, often at its first step in the second functional, once it is predicted to gain under 4 meV more in the first or 8 meV in the second, and that gain is counted. One that runs out of steps may have up to 50 meV left. The size correction (after Kumagai and Oba) uses a static permittivity of 9.9 to 10.4 by axis.", "This Al has no valence electron left to give once the defect's charge is −1, so at +1 the further holes are on the host's atoms. Only the nearest neighbours are listed, so longer bonds may be left out. HSE06 often makes so wide a gap too narrow, by a few tenths of an eV or, in the widest, by over 2 eV, so levels may lie further from one edge or both than is given, and one just inside the true gap may be missed. The edges' error also passes into the formation energies of charged states, and of those with a shallow or localised carrier.", "The remaining notes are on the crystal's structure and ground state.", "The gap in r²SCAN is typically 20 to 30% too narrow, by our tests."], "values": {"host_band_gap_eV": 4.5, "stable_charges": [1, 0, -1], "further_charges_may_be_stable": true, "transition_levels": [{"charges": "+1/0", "above_valence_band_eV": null, "below_conduction_band_eV": null}, {"charges": "0/-1", "above_valence_band_eV": 1.47, "below_conduction_band_eV": 3.03, "kind": "hole localised at the defect"}], "formation_energy_with_fermi_level_at_valence_band_top_eV": {"+1": null, "0": 2.11, "-1": 3.58}, "formation_energy_with_fermi_level_in_mid_gap_eV": 1.33, "growth_for_these_energies": {"favours_the_defect": "most", "chemical_potentials_from_elements_at_0_K_eV": {"Al": -7.15, "Ge": -3.4}, "in_equilibrium_with": ["the phases into which the crystal would decompose, in its place", "O₂ gas at 1000 K and 1 bar", "solid CaGe₂O₅ from the Materials Project", "solid CaGeO₃ from the Materials Project", "solid Ca₃Al₂Ge₃O₁₂ from the Materials Project"]}, "unpaired_electrons": {"+1": null, "0": 1, "-1": 0}, "capture_of_a_carrier": {"charge_before": 0, "captures": "electron", "zero_phonon_line_eV": 3.03, "relaxation_energy_eV": 1.13, "mean_phonon_energy_meV": 58, "huang_rhys_factor": 19.4, "classical_barrier_to_nonradiative_capture_eV": 0.81, "emission_peak_if_radiative_eV": 1.9, "emission_width_at_300_K_eV": 0.67}}, "structure": {"cell": {"a": 10.173, "b": 8.958, "c": 5.434, "beta": 105.26}, "sites": [["Ca", "4e", 0, 0.1956, 0.25], ["Zn", "4e", 0, 0.5916, 0.25], ["Ge", "8f", 0.2157, 0.0986, 0.7732], ["O", "8f", 0.1085, 0.4076, 0.1343], ["O", "8f", 0.1372, 0.2631, 0.6564], ["O", "8f", 0.1413, 0.0294, 0.0153]], "relaxed_in": "r²SCAN", "starting_structure": "a measured one from the Crystallography Open Database"}, "ground_state": {"method": "r²SCAN", "program": "our DFT code", "energy_above_hull_meV_per_atom": 10, "magnetic_order": "none"}, "notes_on_the_results": {"notes": ["Aligned by the mean electrostatic potential, HSE06's valence-band top lies 0.88 eV below r²SCAN's, and its conduction-band bottom 0.34 eV above r²SCAN's, whose gap is 3.28 eV with the supercell's settings. Unless it is said below, a deep level stays put while those edges move, so its depth changes by that edge's shift.", "The formation energies and levels are from single points in our DFT code with r²SCAN, at the same k-point, on the structures that VASP relaxed: the perfect cell's and the defect's at charges of +3, +2, +1, 0 and −1, and also as the trapped hole distorts it. The elements' energies are our DFT code's too, as the chemical potentials are. The structures, the spins, the orbitals that decide which states count and the relaxation that follows a capture are VASP's. So are r²SCAN's own gap and band edges above, and the energy by which the perfect crystal traps a carrier, which therefore compares only roughly with the energies here.", "The level (+1/0) isn't settled, since if the localised hole comes out too deep, it comes out too near the valence band. At the level (0/−1) the hole is localised on a single O (one with 1 Al, 1 Ca and 1 Zn neighbours). Its energy is taken from the orbital that it empties, in the distorted cell with that orbital filled, since r²SCAN would spread it out, and moves with the valence-band top from r²SCAN to HSE06.", "At a charge of −1, it has 4 O at 1.72 to 1.80 Å, where Ge had 4 O at 1.72 to 1.81 Å. At a charge of +1, it has 5 O at 1.75 to 1.94 Å, where Ge had 4 O at 1.72 to 1.81 Å, and lies 0.9 Å off the site, and one O atom has moved 1.6 Å off its site, and two O have formed a bond of 1.54 Å. At a charge of 0 the defect has the localised hole. 81% of its orbital is on one O. The O's bond to Al, of 1.72 Å, lengthens by 0.08 Å, its bond to Zn, of 1.98 Å, lengthens by 0.14 Å, and its bond to Ca, of 2.31 Å, lengthens by 0.14 Å.", "These energies put the crystal 10 meV per atom above its competing phases of other formulas, which is within the functional's error, so it is taken as level with them, which narrows the chemical potentials' range or fixes them.", "At a charge of 0 the defect can capture an electron from the conduction-band bottom, which frees 3.03 eV. The atoms then move, by 2.4 amu^½ Å in mass-weighted distance, and give 1.13 eV to phonons, so the emission peaks at 1.90 eV. Of that relaxation, 0.38 eV is the correction for the cell's size, mostly for the ions' polarisation beyond it. The motion and its forces are only those within the cell. By the forces that set off that motion, the phonons' mean energy is 58 meV, and so the Huang–Rhys factor is 19. That makes the band 0.60 eV wide at half its height in the cold, and 0.67 eV at 300 K. The two states' parabolas cross 0.81 eV up, which is the classical barrier to capture without light. Any error in HSE06's gap passes into these energies. Stiff modes rule the phonons' mean energy, so the Huang–Rhys factor is a lower bound. In our tests in GaN, this method's emission peaks were 0.15 to 0.9 eV too low.", "A state at a charge of +2 isn't counted, since this method can't put a further, loosely held hole on the same footing as the trapped first one.", "By this method a hole also traps itself in the perfect crystal, by 0.47 eV, so no more than the rest of its depth binds it to the defect.", "O₂ is taken as no richer than at 1000 K and 1 bar, and all else is at 0 K. With the Fermi level less than 0.92 eV below the conduction-band bottom its energy is below zero, so it would form until it had pushed the Fermi level back.", "With two or more holes, this defect may have a lower structure than the search found, since two O atoms can then bond, and not every pair was tried. So the values that this is likeliest to change aren't given, and the others are for the structures that were found."]}, "run_times": {"this_property": ["Our DFT code, r²SCAN single point, 8 runs: from 20 s (20 atoms, 45 k-points) to 76 s (80 atoms, 1 k-point, spin-polarised) on 4 vCPUs (Intel Xeon), summing to 5.7 min.", "Our DFT code, HSE06 single point with band energies (20 atoms, 30 k-points, bands at 1 k-point): 74 s on 16 vCPUs (Intel Xeon).", "Our DFT code, r²SCAN single point with band energies (20 atoms, 90 k-points, bands at 4 k-points): 11 s on 4 vCPUs (AMD EPYC).", "Our DFT code, r²SCAN DFPT Γ-point phonons, permittivity and Born charges with their ground state (20 atoms, 45 k-points, further k-points of its own for the field's response): 44 s on 16 vCPUs (AMD EPYC).", "pydefect, finite-size charge corrections, 25 runs: 2 to 6 s each on 4 vCPUs, summing to 62 s.", "Our DFT code, r²SCAN single point with band energies (20 atoms, 90 k-points, bands at 14 k-points): 25 s on 4 vCPUs (Intel Xeon).", "Its runs, timed or not, include those on the perfect crystal, and any on an element, but not those behind its hull of competing phases."]}}